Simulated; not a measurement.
{"formula": "Fe(SO4)F", "space_group": "C2/c", "property": "barrier to an ion's migration", "of": {"ion": "F", "charge": -1, "mechanism": "vacancy", "path": "the easiest that leads in all three directions"}, "method": {"name": "r²SCAN+U (U = 2.5 eV on Fe) in a supercell, on paths from nudged elastic bands in the learned potential PET-OMat", "program": "The DFT code, with UPET 0.3.1 and ASE 3.30 for the paths", "known_error": "For halide vacancies in seven simple salts in our tests, plain r²SCAN missed measured barriers by about 0.15 eV on average, and made the fluorides' too low; the highest of those barriers is about 1.0 eV; none of those tests was on a magnet."}, "notes": ["The barrier is the least energy, above the lowest form of one isolated vacancy, at which the hops that were found join into one network in three directions. The energy to make the vacancy, its binding to other defects, and zero-point motion are left out.", "The supercell has 112 atoms and repeats every 10.2 Å, with the crystal's lattice held. The vacancy is made by removing F⁻, against a uniform background charge, so no polaron goes with it.", "The potential's own figures and the size corrections come from structures that the learned potential PET-OMat relaxed and DFT didn't. The potential was trained on PBE, and has no notion of charge.", "Each energy has its own size correction, for the strain between the defect and its periodic copies, which the potential finds in a cell of 224 atoms.", "Within one search, any second potential only recalculates the energies, with no atom moved, and its figures aren't given here.", "The search follows a limited number of forms and hops, and can miss a lower path.", "Fixed settings of the search for hops, unless a run says otherwise: BFGS relaxes the defect's forms to 0.015 eV/Å or for 150 steps, whichever comes first. Each hop is first relaxed halfway along, in up to 5 of the roomiest ways past the atoms in between. Only hops that may bear on a barrier, and a few more, get a band, by one of those ways. Another way gets one only if its middle lies below that band's top, so a lower way can be missed. A band starts with 5 to 9 images between its ends, and has springs of 1 eV/Å² and the improved tangent. FIRE moves it to 0.3 eV/Å or for 25 steps, and then, with its top image climbing and looser limits for the others, to 0.04 eV/Å or for 80 steps. A band that passes a resting place is split there. A top image that hasn't settled is then moved on its own, by BFGS. A hop is given up if its ends relax to other places, if over 0.12 eV/Å is left on its top image, or if an atom jumps over 2.2 Å between images. In a larger cell BFGS relaxes each form and saddle to 0.01 eV/Å or for 110 steps, with a saddle kept from moving along its unstable mode, or along its band if none is found. It counts as lost there if its fastest atom's distance to one of its 4 nearest neighbours changes by over 0.3 Å. Any band still running 120 minutes into the search is stopped, and so is any relaxation at 180 minutes.", "Fixed settings of the denser bands in PET-OMat: up to 12 hops that still have no saddle, and may decide the easiest path or the barrier that was asked for, get such bands from two starts, and keep the lower. Those have 7 to 35 images between their ends, whatever number the run has set, and springs of 5 eV/Å². FIRE moves them whole for up to 250 steps, and only then do their top images climb, by BFGS. They are given up 220 minutes into the search, and in this potential the search's other two limits on time are 180 minutes longer than usual.", "Fixed settings of DFT's correction of a hop: it takes up to 10 quasi-Newton steps, which start from the potential's force constants and move no atom over 0.2 Å. They end once the next is predicted to change the energy by under 0.02 eV, or 0.06 after the last that is allowed, and that change is added. A saddle whose first forces reach 0.15 eV/Å (rms) is also tested by a step off it, if any step is left.", "The remaining notes are on the crystal's structure and ground state.", "In our tests on oxides, the gap in r²SCAN with a U missed measured ones by 0.5 eV on average, and was about as often too wide as too narrow.", "r²SCAN+U can choose the wrong magnetic order, or give one to a crystal that really has none."], "values": {"barrier_in_all_three_directions_eV": 3.38, "hops_calculated_in_DFT": [{"between": "two F sites", "length_Å": 5.1, "direction": "along ⟨110⟩", "saddle_above_the_lowest_form_eV": 3.38}], "neighbours_of_the_moving_ion": {"at_the_limiting_saddle": "1 Fe at 1.87 Å and 4 O at 2.36 to 2.66 Å", "nearest_other_atom_there": "S at 2.78 Å", "nearest_Fe_there_had_they_not_moved": "2.42 Å", "nearest_Fe_when_it_is_on_its_lattice_site": "2 at 1.94 Å"}, "size_correction_in_the_barrier_eV": 0.02, "by_the_learned_potential_alone": {"barrier_in_all_three_directions_eV": null, "energies_along_the_limiting_hop_without_size_correction_eV": [0.0, 0.3, 1.1, 2.09, 2.69, 3.12, 3.24, 2.7, 1.18, 0.29, 0.01], "limiting_hop_bows_by_Å": 0.3}}, "structure": {"cell": {"a": 7.344, "b": 7.092, "c": 7.334, "beta": 119.64}, "sites": [["Fe", "4c", 0.25, 0.25, 0], ["S", "4e", 0, 0.1351, 0.25], ["O", "8f", 0.0975, 0.259, 0.1618], ["O", "8f", 0.1616, 0.0173, 0.4186], ["F", "4e", 0, 0.6665, 0.25]], "relaxed_in": "r²SCAN+U (U = 2.5 eV on Fe)", "starting_structure": "a calculated one from the Materials Project"}, "ground_state": {"method": "r²SCAN+U", "program": "dft", "energy_above_hull_meV_per_atom": 0, "magnetic_order": "antiferromagnetic"}, "notes_on_the_results": {"notes": ["The path also needs 1 other kind of hop, with a lower saddle, which this calculation left to the potential.", "The supercell's net moment is 0.0 μB with the vacancy at rest, and 0.0 at the saddle. Each was started from one pattern of spins, and other states of the spins or orbitals, which weren't searched, could shift the barrier.", "On the potential's vacancy and saddle, r²SCAN+U found forces of 0.09 eV/Å (rms). Relaxing them in r²SCAN+U moved atoms by up to 0.07 Å. That took 1 step for the vacancy and 1 step for the saddle.", "Of 4 candidate hops, the potential has a finished band for each. With no correction for the cell's size, it has the limiting hop's top at 3.24 eV. The lowest hops that this calculation left to the potential are one of 3.87 Å, with its top at 2.15 eV; one of 4.36 Å in the bc plane, at 2.73 eV; one of 5.99 Å in the bc plane, at 4.05 eV.", "The easiest path, which crosses the crystal along c, takes 2.70 eV, by a calculation that rests partly on structures which only the potential relaxed.", "The potential's own barrier has no value, since the top of a hop that may decide the barrier changes from 2.15 to 4.90 eV between supercells of 112 and 224 atoms. Taken as they stand, its energies give 3.26 eV. The potential's own barrier is rough, as any over 3 eV is, since a potential learns few cells that are so squeezed. PET-OMat learned the oxides and fluorides of Fe with a Hubbard U. PET-OMat takes no spins as input, and learned mostly from parallel ones."]}, "run_times": {"this_property": ["The learned potential PET-OMat, relaxations and nudged elastic bands for a vacancy's hops, then single points of the smaller cell in MACE-MPA-0 (111 atoms, at least 4 paths, minima and saddles relaxed again with 223 atoms): 6.4 min on 16 vCPUs (Intel Xeon).", "The learned potential PET-OMat, finite-difference Hessian to precondition DFT's steps, 2 runs (111 atoms): 1.8 to 1.9 min each on 4 vCPUs (AMD EPYC).", "r²SCAN+U single point, 4 runs (111 atoms, 1 k-point, spin-polarised, charged cell): 23 to 44 s each on 16 vCPUs (Intel Xeon), summing to 2.2 min.", "Together these used 2.5 vCPU-hours."]}}